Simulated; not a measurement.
{"formula": "Ag2Mn(BO3)2", "space_group": "R-3", "property": "lattice thermal conductivity", "of": {"temperature_K": 600}, "method": {"name": "the phonons' Boltzmann equation with three-phonon, four-phonon and isotope scattering but none by spins, and wave-like tunnelling between branches, on forces from r²SCAN+U", "program": "The DFT code, phono3py 4.13 and FourPhonon 1.3, with our own scripts for the force constants", "known_error": "In our test of r²SCAN near 300 K on 7 crystals with such strongly damped phonons, it was typically a factor of 1.4 from the measured value, and mostly too low. None of those was a metal or a magnet, or held hydrogen."}, "notes": ["The crystal is taken as perfectly ordered, and any mixing of its elements on one kind of site, as in a solid solution, would usually lower the conductivity, and greatly if their masses differ widely.", "The conductivity is a mean over directions, for the perfect lattice as it is at 0 K, whether or not that survives to this temperature.", "The force constants were fitted to the forces in 64 randomly displaced supercells, with Born charges found by perturbation theory with PBEsol+U, on the crystal as relaxed in that, with a U of 3.9 eV on Mn.", "The forces are those of the antiferromagnetic state that was calculated, at 0 K. Heat that the spins carry is left out, and so is their scattering of phonons. That scattering would lower the lattice's part, above all where the spins are disordered. In our test at 300 K, MnF₂, MnO and MnTe, and NiO and Fe₂O₃ with a U, came out at 0.7 to 1.4 times their measured conductivities, but Cr₂O₃ at 3.4 times.", "The strongest bonds set the cubic forces' share, which says little of a loosely held atom.", "The carriers' medians are weighted by the heat that each mode carries, and that of the free path needn't be the product of the other two. These medians follow whichever modes still carry the heat, so more scattering can raise them.", "The carriers' speed along a direction is only its part that way, and the figures that name no direction are of the mean.", "Branches are counted from the lowest at each wavevector.", "The phonons' mesh has 729 wavevectors, and a listed mode's share of the heat is that of all its equivalent wavevectors together. The modes nearest Γ also stand for the longer waves that the mesh misses, so their shares, and those of the lowest frequencies, depend on the mesh. The four-phonon rates are sampled at random, so the lifetime and share of a mode that is scattered mostly that way can be far off.", "Tunnelling between branches is in the conductivity, and is left out of the shares of the heat and of the medians.", "The heat capacity and the diffusivity too are the vibrations' alone.", "Wavevectors q are in the reciprocal axes of the conventional cell.", "The remaining notes are on the crystal's structure and ground state.", "In our tests on oxides, the gap in r²SCAN with a U missed measured ones by 0.5 eV on average, and was about as often too wide as too narrow.", "r²SCAN+U can choose the wrong magnetic order, or give one to a crystal that really has none."], "caution": "Some of these results are doubtful; see the notes after them.", "structure": {"cell": {"a": 4.819, "c": 17.269}, "sites": [["Ag", "6c", 0, 0, 0.1908], ["Mn", "3a", 0, 0, 0], ["B", "6c", 0, 0, 0.3938], ["O", "18f", 0.0221, 0.4165, 0.2689]], "relaxed_in": "r²SCAN+U (U = 1.7 eV on Mn)", "starting_structure": "a calculated one from the Open Quantum Materials Database"}, "values": {"conductivity_W_per_m_K": 1.7, "conductivity_by_axis_W_per_m_K": {"a": 2.1, "b": 2.1, "c": 0.95}, "isotopically_pure_conductivity_W_per_m_K": 1.7, "conductivity_in_100_nm_grains_W_per_m_K": 1.6, "conductivity_by_axis_within_one_100_nm_grain_W_per_m_K": {"a": 2.0, "b": 2.0, "c": 0.82}, "frequency_below_which_heat_is_carried_in_100_nm_grains_cm-1": {"50%": 87, "90%": 420}, "percent_of_heat_by_the_lowest_three_branches_in_100_nm_grains": 48, "lattice_thermal_diffusivity_mm2_per_s": 0.5, "isochoric_heat_capacity_MJ_per_m3_K": 3.41, "heat_carriers": {"median_free_path_nm": 2.4, "median_speed_km_per_s": 2.6, "median_lifetime_ps": 1.5, "percent_of_heat_capacity_that_carries_half_the_heat": 1.9}, "heat_carriers_along_the_best_direction": {"median_speed_km_per_s": 2.1, "median_lifetime_ps": 0.58, "percent_of_heat_capacity_that_carries_half_the_heat": 1.8}, "heat_carriers_along_the_worst_direction": {"median_speed_km_per_s": 2.4, "median_lifetime_ps": 3.4, "percent_of_heat_capacity_that_carries_half_the_heat": 0.15}, "frequency_below_which_heat_is_carried_cm-1": {"50%": 70, "90%": 417}, "percent_of_heat_by_frequency_cm-1": {"0 to 100": 56, "100 to 200": 15, "200 to 300": 10, "300 to 400": 6, "400 to 500": 7, "500 to 600": 1, "over 600": 4}, "percent_of_heat_by_branch": {"1": 17, "2": 16, "3": 19, "4": 2, "5": 1, "6": 1, "7 to 33": 43}, "modes_that_carry_the_most_heat": [{"branch": 3, "at": "q = (1/9, 0, 0)", "equivalent_wavevectors": 6, "frequency_cm-1": 55, "speed_km_per_s": 5.1, "lifetime_ps": 4.8, "percent_of_heat": 6.0}, {"branch": 3, "at": "q = (0, 0, 1/3)", "equivalent_wavevectors": 2, "frequency_cm-1": 33, "speed_km_per_s": 5.1, "lifetime_ps": 14, "percent_of_heat": 4.2}, {"branch": 2, "at": "q = (1/9, 0, 0)", "equivalent_wavevectors": 6, "frequency_cm-1": 34, "speed_km_per_s": 3.4, "lifetime_ps": 7.5, "percent_of_heat": 4.1}, {"branch": 2, "at": "q = (0, 1/9, 1/3)", "equivalent_wavevectors": 6, "frequency_cm-1": 31, "speed_km_per_s": 3.1, "lifetime_ps": 8.7, "percent_of_heat": 3.1}, {"branch": 1, "at": "q = (0, 1/9, 1/3)", "equivalent_wavevectors": 6, "frequency_cm-1": 27, "speed_km_per_s": 3.0, "lifetime_ps": 8.6, "percent_of_heat": 3.0}, {"branch": 3, "at": "q = (1/9, 0, 1/3)", "equivalent_wavevectors": 6, "frequency_cm-1": 57, "speed_km_per_s": 4.4, "lifetime_ps": 3.5, "percent_of_heat": 2.6}, {"branch": 3, "at": "q = (0, 1/9, 1/3)", "equivalent_wavevectors": 6, "frequency_cm-1": 63, "speed_km_per_s": 4.9, "lifetime_ps": 2.8, "percent_of_heat": 2.6}, {"branch": 2, "at": "q = (1/9, 0, 1/3)", "equivalent_wavevectors": 6, "frequency_cm-1": 39, "speed_km_per_s": 3.4, "lifetime_ps": 3.9, "percent_of_heat": 1.8}], "heat_capacity_weighted_anharmonic_linewidth_percent_of_frequency": 5.3, "cubic_forces_at_classical_thermal_displacements_percent_of_harmonic": 20, "four_phonon_percent_of_heat_carrying_phonons_scattering": 26, "tunnelling_percent_of_conductivity": 29}, "ground_state": {"method": "r²SCAN+U", "program": "dft", "energy_above_hull_meV_per_atom": 45, "magnetic_order": "antiferromagnetic"}, "notes_on_the_results": {"notes": ["The conductivity would be 29% higher without four-phonon scattering, and 1% lower in the relaxation-time approximation.", "Our own correction for the longest sound waves, which phono3py's mesh samples poorly, gives 8% of the conductivity.", "The grains' walls are taken to scatter every phonon. The conductivity in grains includes 0.50 W/(m K) of tunnelling, which was calculated again with the walls' scattering added to the modes' widths. The values by axis within one grain include tunnelling.", "Tunnelling isn't calculated again for the mean values without four-phonon scattering and with one isotope of each element, but is held at 0.50 W/(m K).", "By the fitted force constants, the lowest optical mode at Γ is 90 cm⁻¹, moving the atoms mostly along c, with 99% of its kinetic energy on Ag; and the lowest mode of the waves that double the cell, at q = (0, 0, 3/2), is 43 cm⁻¹, moving the atoms mostly perpendicular to c, with 40% of its kinetic energy on O, 26% on Ag and 25% on Mn. A mode can be low because its atoms are heavy, so these shares needn't show which atom is held most loosely.", "At 600 K its phonons are strongly damped. Heat then also shifts their frequencies, which is left out, and can change the value by a third or more.", "A separate calculation of its harmonic spectrum, by frozen waves, found no imaginary mode at its own wavevectors.", "The remaining notes are on the crystal's structure and ground state.", "The crystal's relaxation began in space group P-1 with 11 atoms in the primitive cell, and ended within 0.03 Å of the higher symmetry of space group R-3."]}, "run_times": {"this_property": ["Drawing of randomly displaced supercells: 2 s on 4 vCPUs (AMD EPYC).", "r²SCAN+U single point, 68 runs (spin-polarised): from 17 s (66 atoms, 2×2×2 k-mesh) to 2.4 min (110 atoms, 20 k-points) on 16 vCPUs, summing to 51 min.", "PBEsol+U single point (22 atoms, 40 k-points, spin-polarised): 14 s on 4 vCPUs (AMD EPYC).", "PBEsol+U relaxation, 2 runs (22 atoms, spin-polarised): 13 s (40 k-points, 6 steps) and 23 s (192 k-points, 2 steps) on 16 vCPUs (AMD EPYC).", "PBEsol+U single point with band energies, 3 runs (22 atoms, 192 k-points, spin-polarised): from 21 s (bands at 15 k-points) to 35 s (bands at 164 k-points) on 16 vCPUs (AMD EPYC), summing to 87 s.", "PBEsol+U DFPT permittivity and Born charges with their ground state (22 atoms, 112 k-points, 480-point k-mesh for the field's response in a reduced basis, spin-polarised): 10 min on 32 vCPUs (AMD EPYC).", "phono3py and FourPhonon, phonon Boltzmann transport with three-phonon scattering and randomly sampled four-phonon processes, after a fit of force constants to given forces (11 atoms, 729 three-phonon q-points): 3.5 min on 16 vCPUs (AMD EPYC).", "Together these used 21 vCPU-hours."]}}